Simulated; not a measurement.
{"formula": "Pd12Cu3Au", "space_group": "P4/mmm", "property": "Bader charges", "method": {"name": "r²SCAN, with Bader's analysis of the density", "program": "our DFT code", "known_error": "In our tests on over 100 crystals, our DFT code's and VASP's mean charges of an element differed by 0.01 e in the median, and by about 0.3 e at most, in perchlorates, where our DFT code's match a calculation with all the electrons."}, "notes": ["Sites are numbered by element in the order of the structure's list, and are given only where an element's atoms differ by 0.05 e or more.", "A Bader charge is not an oxidation state: in a salt it's usually smaller, and in an alloy it also counts how the atoms share the space.", "Our own script averages the atoms' charges, and gives any maximum of the density on a bond between two like atoms of a non-metal or metalloid to those atoms.", "Electrons between the atoms, as in an electride, count as an atom's unless the density has a maximum there.", "The values leave out spin–orbit coupling."], "values": {"mean_charges_e": {"Pd": -0.07, "Cu": 0.31, "Au": -0.16}, "charges_of_unlike_sites_e": {"Pd1": -0.1, "Pd2": 0.03, "Pd3": -0.09, "Pd4": -0.1, "Pd5": -0.03}, "mean_basin_volumes_Å3": {"Pd": 15.1, "Cu": 11.2, "Au": 17.0}}, "structure": {"cell": {"a": 3.873, "c": 15.454}, "sites": [["Pd", "1a", 0, 0, 0], ["Pd", "1b", 0, 0, 0.5], ["Pd", "2g", 0, 0, 0.2445], ["Pd", "4i", 0, 0.5, 0.1224], ["Pd", "4i", 0, 0.5, 0.367], ["Cu", "1c", 0.5, 0.5, 0], ["Cu", "2h", 0.5, 0.5, 0.245], ["Au", "1d", 0.5, 0.5, 0.5]], "relaxed_in": "r²SCAN", "starting_structure": "a calculated one from the Alexandria database"}, "ground_state": {"method": "r²SCAN", "program": "our DFT code", "energy_above_hull_meV_per_atom": 2, "magnetic_order": "none"}, "run_times": {"this_property": ["Our DFT code, r²SCAN single point with Bader charges (16 atoms, 864 k-points): 22 s on 16 vCPUs (AMD EPYC)."]}}